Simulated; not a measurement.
{"formula": "YAlO3", "space_group": "Pnma", "property": "relaxed structure and ground state", "method": {"name": "rev-vdW-DF2", "program": "VASP 6.6.1", "in_general": "The crystal is relaxed with density functional theory in VASP, a plane-wave PAW code, using rev-vdW-DF2, a nonlocal van der Waals functional, with spin. DFT starts from a learned potential's guess (PET-MAD or PET-OMat) where that lies near the starting structure, and from the starting structure too where the guess goes far. A few collinear magnetic orders are tried wherever a moment survives, and the relaxation keeps the starting symmetry unless such an order lowers it. All this is at 0 K, for perfectly ordered crystals, without zero-point energy, spin–orbit coupling or a Hubbard U. VASP gives the energies, forces and stresses, and our own optimiser moves the atoms and the cell, with the stress corrected for the finite cutoff."}, "values": {"volume_Å3_per_atom": 10.28, "density_g_per_cm3": 5.3, "formation_energy_eV_per_atom": -3.551, "band_gap_eV": 5.65, "least_direct_gap_eV": 5.67, "magnetic_order": "none"}, "structure": {"cell": {"a": 5.342, "b": 7.405, "c": 5.195}, "sites": [["Y", "4c", 0.0521, 0.25, 0.4875], ["Al", "4a", 0, 0, 0], ["O", "4c", 0.477, 0.25, 0.5863], ["O", "8d", 0.2062, 0.5454, 0.7055]], "relaxed_in": "rev-vdW-DF2", "starting_structure": "a calculated one from the Materials Project", "before_relaxation": {"space_group": "Pnma", "cell": {"a": 5.317, "b": 7.372, "c": 5.176}, "sites": [["Y", "4c", 0.0523, 0.25, 0.4881], ["Al", "4a", 0, 0, 0], ["O", "4c", 0.4787, 0.25, 0.5832], ["O", "8d", 0.2066, 0.5439, 0.7063]]}}, "notes_on_the_results": {"notes": ["Relaxed YAlO₃: space group Pnma, 20 atoms in the primitive cell, 10.28 Å³ per atom, 5.30 g/cm³", "Neighbours: Y has 8 O at 2.25 to 2.60 Å [1 more O at 3.01 Å]. Al has 6 O (4 at 1.91 and 2 at 1.93 Å) [AlO₆ octahedron]. O1 has 2 Al at 1.91 Å (152° apart) and 2 Y at 2.25 and 2.33 Å. O2 has 2 Al at 1.91 and 1.93 Å (152° apart) and 3 Y (1 at 2.28, 1 at 2.47 and 1 at 2.60 Å). The shortest Y–Al distance is 3.03 Å, Y–Y 3.64 Å and Al–Al 3.70 Å.", "Formation energy: −3.551 eV per atom, from hcp Y (space group P6_3/mmc), fcc Al (space group Fm-3m) and O₂ molecules.", "Magnetism: no moments survive from a start with parallel spins.", "Band gap (rev-vdW-DF2): 5.65 eV, indirect, from Γ to a point near k = (0, 0, 0.2). At their nearest, the two edges' k-points lie 0.24 Å⁻¹ apart. The least direct gap is 5.67 eV, at Γ. Here k is in the reciprocal axes of the conventional cell."]}, "run_times": {"this_calculation": ["VASP, rev-vdW-DF2 single point, 2 runs (20 atoms): 93 s (96 k-points) and 1.7 min (24 k-points, spin-polarised, light settings) on 32 vCPUs.", "The learned potential PET-OMat, finite-difference Hessian to precondition DFT's relaxation (20 atoms): 13 s on 4 vCPUs (AMD EPYC).", "VASP, rev-vdW-DF2 relaxation (20 atoms, 24 k-points, 5 steps): 3.8 min on 32 vCPUs (AMD EPYC).", "VASP, rev-vdW-DF2 single point with band energies (20 atoms, 54 k-points, bands at 93 k-points): 2.4 min on 32 vCPUs (AMD EPYC).", "Together these used 5.1 vCPU-hours."]}}